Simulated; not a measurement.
{"formula": "C13H11FeNO", "space_group": "P-1", "property": "Bader charges", "method": {"name": "r²SCAN+rVV10, with Bader's analysis of the density", "program": "our DFT code", "known_error": "In our tests on over 100 crystals, our DFT code's and VASP's mean charges of an element differed by 0.01 e in the median, and by about 0.3 e at most, in perchlorates, where our DFT code's match a calculation with all the electrons."}, "notes": ["Sites are numbered by element in the order of the structure's list, and are given only where an element's atoms differ by 0.05 e or more.", "A Bader charge is not an oxidation state: in a salt it's usually smaller, and in an alloy it also counts how the atoms share the space.", "Our own script averages the atoms' charges, and gives any maximum of the density on a bond between two like atoms of a non-metal or metalloid to those atoms.", "The remaining notes are on the crystal's structure and ground state.", "In a crystal of molecules, the gap in r²SCAN+rVV10 was typically 35 to 45% narrower than by G₀W₀ in our tests."], "structure": {"cell": {"a": 5.645, "b": 6.819, "c": 13.834, "alpha": 96.8, "beta": 99.26, "gamma": 105.46}, "sites": [["N", "2i", 0.1572, 0.3093, 0.026], ["H", "2i", -0.027, 0.2348, 0.6676], ["H", "2i", 0.0394, 0.8276, 0.7156], ["H", "2i", 0.1197, 0.6214, 0.5689], ["H", "2i", 0.114, 0.8637, 0.5394], ["H", "2i", 0.143, 0.9282, 0.2069], ["H", "2i", 0.1531, 0.4285, 0.8593], ["H", "2i", 0.1718, 1.0046, 0.9091], ["H", "2i", 0.2164, 0.5069, 0.2936], ["H", "2i", 0.2638, 0.7122, 0.4706], ["H", "2i", 0.3253, 0.8395, 0.0453], ["H", "2i", 0.3577, 0.2779, 0.5733], ["Fe", "2i", 0.4182, 0.1949, 0.7692], ["C", "2i", 0.165, 0.3225, 0.6999], ["C", "2i", 0.2285, 0.8943, 0.758], ["C", "2i", 0.2277, 0.7569, 0.5436], ["C", "2i", 0.2581, 0.4206, 0.8008], ["C", "2i", 0.3027, 0.3946, 0.0977], ["C", "2i", 0.2982, 0.9885, 0.8598], ["C", "2i", 0.3377, 0.9722, 0.2013], ["C", "2i", 0.3705, 0.3424, 0.6501], ["C", "2i", 0.4052, 0.5478, 0.2804], ["C", "2i", 0.4354, 0.9287, 0.1156], ["C", "2i", 0.4547, 0.9163, 0.7195], ["C", "2i", 0.4739, 0.4975, 0.1866], ["C", "2i", 0.4713, 0.8538, 0.6164], ["O", "2i", 0.3249, 0.1229, 0.4084]], "relaxed_in": "r²SCAN+rVV10", "starting_structure": "a measured one from the Crystallography Open Database"}, "values": {"mean_charges_e": {"N": -1.29, "H": 0.1, "Fe": 0.84, "C": 0.05, "O": -1.21}, "charges_of_unlike_sites_e": {"H1": 0.11, "H2": 0.1, "H3": 0.04, "H4": 0.07, "H5": 0.1, "H6": 0.13, "H7": 0.13, "H8": 0.09, "H9": 0.03, "H10": 0.12, "H11": 0.13, "C1": -0.15, "C2": -0.17, "C3": -0.05, "C4": -0.13, "C5": 0.94, "C6": -0.14, "C7": -0.15, "C8": -0.15, "C9": -0.14, "C10": -0.13, "C11": -0.15, "C12": -0.01, "C13": 1.03}, "mean_basin_volumes_Å3": {"N": 23.3, "H": 6.0, "Fe": 10.1, "C": 10.0, "O": 18.4}}, "ground_state": {"method": "r²SCAN+rVV10", "program": "our DFT code", "energy_above_hull_meV_per_atom": 240, "magnetic_order": "none"}, "run_times": {"this_property": ["Our DFT code, r²SCAN+rVV10 single point with Bader charges (54 atoms, 96 k-points): 52 s on 16 vCPUs (Intel Xeon)."]}}